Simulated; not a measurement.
{"material": "amorphous SiO₂/largely crystalline HfO₂ with an oxide layer of 50% Ba and 50% Pa", "family": "dipole layers between amorphous silica and largely crystalline hafnia", "design": {"dopant": "Ba", "codopant": "Pa", "share": 50}, "added_cations_1e14_per_cm2": {"Ba": 3.63, "Pa": 3.63}, "method": "Learned potentials made this structure. NEP89 quenched the two films, and PET-MAD relaxed them, and then, with every mass set to 25 u, melted the middle of the stack at 5000 K, held it at 3200 K for 4.5 ps, cooled it to 1400 K in 9 ps and then to 100 K, and relaxed it. r²SCAN at 500 eV (PAW, Γ point, dipole correction) then relaxed it for up to 12 steps, towards 0.12 eV/Å. Atoms tagged 0 stayed where the potentials put them, and those tagged 2 moved as one body. The undoped stacks' and crystalline oxides' values were calculated beforehand in the DFT code, with the same PAW files. A threshold shift is the vacuum step of a blank, which is the same stack with a layer of HfO₂, less this stack's.", "check_against_measurements": "This method missed its check: for six elements, differences between mean shifts were 0.32 V off, where 0.25 was allowed and predicting no change gives 0.44. That supports a large change's direction, and not its size. The other quantities are unchecked. No measured shift was compared for Ba. No measured shift was compared for Pa.", "limits": "There is no silicon channel, gate metal or fixed charge, and the layer was put at the interface by hand. The potentials have no explicit long-range electrostatics. PET-MAD's energies favour large dipoles more than r²SCAN's do, so it probably exaggerates differences between layers. The slab's free faces can set its gap. The melt's height is fixed by an assumed volume for each oxide, which the added thickness mostly repeats.", "note": "This is one small glass. Its step scatters from glass to glass by 0.6 to 1.2 V, depending on the layer, so only the mean of many is a prediction. A state's shares are as the DFT code divides it among the atoms, and another division would give other shares.", "zero_of_the_shifts": "The blank only adds HfO₂ to HfO₂, which should shift nothing, yet its vacuum step lies 0.26 ± 0.05 V from that of the stack with no layer, for an unknown cause. So the zero of these shifts is unsure by about that much, and those from the blank were mostly more negative than the measured ones.", "threshold_shift_of_all_cells_V": {"mean": -0.665, "standard_error": 0.073, "cells": 128, "mean_from_the_stack_with_no_layer": -0.401}, "r2SCAN": {"vacuum_step_hafnia_less_silica_eV": -0.599, "slab_gap_eV": 2.95, "highest_filled_state_shares": {"Si": 0.0, "O": 0.92, "Hf": 0.03, "Ba": 0.0, "Pa": 0.04}, "lowest_empty_state_shares": {"Si": 0.0, "O": 0.09, "Hf": 0.0, "Ba": 0.0, "Pa": 0.9}, "threshold_shift_V": -0.881, "largest_force_left_eV_per_angstrom": 0.111, "dopants": {"Ba": {"effective_coordination_number": 5.19, "oxygen_bond_angstrom": 2.705, "share_of_its_oxygens_on_Si": 0.53, "share_of_its_oxygens_on_Hf": 0.59}, "Pa": {"effective_coordination_number": 5.31, "oxygen_bond_angstrom": 2.164, "share_of_its_oxygens_on_Si": 0.27, "share_of_its_oxygens_on_Hf": 0.73}}, "Si_O_Si_bridges": 42, "oxygens_on_one_Si": 12, "O_O_bonds": 0}, "structure_from_the_learned_potentials": {"cell_angstrom": [10.5, 10.5, 30.0], "elements": "Si O Si O O O O O O Si O O Si O O O Si O O O Si O O O Si O O O O O Si O Si Si Si Si Si Si O O O O O Si Si O O O Si O O Si O Si Si O O Si O Si O O O O Si O O O O O Si O O Hf O O O O O O O O Hf Hf O Hf O O Hf O O O O O O O O O Hf Hf Hf Hf Hf Hf Hf O Hf O O O O O Hf Hf Hf Hf O O O Hf O O O Hf O O O Hf O O O O O Hf Hf O O O O Hf O Hf O O Ba O O O O O Ba O Ba Pa O Pa O O Pa O O O O Pa Ba O", "tags": "0010100110000100011111110000010100001110001101101101011001100100011011102112212211121121212121122212121112211112112122112222112222121221121212211111111111111111111111", "positions_angstrom": [[4.132, 8.754, 6.142], [2.688, 8.373, 5.44], [5.384, 1.497, 14.375], [7.721, 10.191, 6.503], [5.368, 0.322, 13.254], [3.812, 10.216, 6.75], [1.936, 1.716, 6.26], [3.856, 3.053, 10.328], [3.448, 9.148, 12.594], [5.612, 3.394, 6.854], [0.353, 2.418, 8.35], [10.269, 0.332, 6.856], [8.254, 7.881, 8.677], [9.58, 2.684, 10.527], [8.756, 3.938, 8.112], [3.432, 5.638, 8.56], [9.342, 2.672, 8.943], [1.656, 1.614, 10.79], [2.944, 5.44, 11.905], [4.157, 1.563, 15.401], [4.209, 6.24, 11.252], [5.021, 6.658, 12.56], [5.952, 9.154, 11.379], [1.308, 6.25, 10.09], [0.407, 1.832, 6.812], [3.043, 1.366, 8.53], [9.001, 9.326, 8.66], [4.945, 4.82, 6.43], [0.233, 7.231, 5.761], [0.548, 6.479, 12.617], [9.237, 6.753, 6.2], [3.581, 7.458, 10.303], [8.638, 3.799, 6.485], [2.546, 6.866, 9.185], [3.883, 5.871, 7.005], [1.753, 7.31, 6.287], [1.308, 5.527, 11.612], [6.783, 3.264, 12.569], [4.085, 0.487, 10.834], [9.83, 2.774, 5.984], [2.514, 5.866, 6.11], [5.71, 3.415, 8.458], [10.48, 1.459, 12.736], [0.97, 9.174, 15.631], [7.04, 8.724, 6.284], [7.069, 4.848, 12.845], [7.945, 2.259, 12.993], [8.46, 1.379, 8.466], [5.302, 3.706, 10.003], [5.44, 2.915, 13.49], [4.424, 7.41, 7.03], [7.451, 8.565, 11.585], [5.634, 8.903, 5.48], [6.429, 6.298, 13.287], [0.387, 2.424, 11.507], [9.16, 6.843, 7.823], [8.917, 5.226, 5.772], [3.155, 1.606, 10.13], [7.931, 7.693, 10.246], [3.354, 1.25, 6.961], [6.888, 8.104, 7.805], [0.882, 3.957, 11.79], [7.098, 3.296, 6.188], [4.581, 2.198, 6.45], [8.854, 0.055, 7.616], [0.654, 5.572, 16.14], [6.424, 3.076, 10.987], [1.863, 7.658, 7.907], [7.499, 7.401, 12.734], [5.202, 5.282, 10.403], [4.659, 9.977, 12.027], [8.114, 7.74, 5.537], [9.253, 1.698, 24.506], [8.798, 3.491, 20.324], [0.07, 4.634, 20.48], [6.444, 1.695, 24.556], [9.254, 5.2, 24.503], [7.259, 8.918, 18.213], [1.514, 3.446, 22.744], [4.009, 8.696, 24.507], [2.712, 1.645, 20.892], [1.384, 6.917, 19.623], [3.923, 10.41, 20.211], [0.048, 10.445, 24.132], [8.03, 9.418, 15.26], [5.149, 3.164, 20.59], [4.004, 1.703, 24.502], [1.477, 4.671, 18.323], [7.881, 1.697, 23.033], [8.013, 1.63, 20.923], [4.045, 6.946, 22.547], [5.462, 9.136, 19.993], [9.26, 8.698, 24.506], [5.482, 1.245, 20.41], [6.665, 3.669, 19.449], [4.001, 5.2, 24.507], [6.443, 5.196, 24.557], [4.039, 3.453, 22.547], [0.362, 3.664, 16.949], [5.298, 6.947, 24.133], [10.065, 6.611, 20.549], [2.632, 5.198, 23.031], [1.73, 3.436, 19.953], [3.42, 6.948, 20.382], [7.007, 7.284, 19.517], [6.764, 3.447, 22.743], [0.051, 6.947, 24.128], [2.793, 8.852, 20.94], [2.143, 8.044, 15.697], [5.236, 6.041, 20.01], [9.033, 3.851, 15.844], [9.29, 3.446, 22.549], [5.169, 4.989, 18.042], [2.676, 1.402, 16.876], [7.881, 5.197, 23.032], [7.14, 10.435, 19.886], [9.293, 10.445, 22.549], [1.194, 5.197, 24.554], [2.734, 5.103, 20.958], [8.725, 9.823, 17.17], [1.194, 1.696, 24.56], [6.45, 8.698, 24.558], [6.767, 10.446, 22.741], [5.293, 3.447, 24.13], [9.278, 10.435, 19.09], [1.382, 2.189, 18.278], [6.769, 6.948, 22.746], [5.301, 10.445, 24.131], [1.517, 10.447, 22.744], [4.044, 10.444, 22.55], [0.093, 8.705, 20.897], [9.294, 6.948, 22.546], [3.897, 3.552, 19.164], [2.636, 8.698, 23.033], [2.63, 1.697, 23.033], [1.799, 2.971, 15.815], [8.104, 5.336, 20.952], [1.52, 6.949, 22.739], [9.265, 3.254, 18.381], [0.044, 3.446, 24.133], [6.43, 6.462, 17.756], [7.885, 8.697, 23.034], [1.2, 8.695, 24.556], [9.264, 1.058, 16.118], [3.484, 4.449, 14.592], [1.595, 0.09, 16.014], [6.275, 6.409, 14.844], [5.844, 3.697, 16.703], [3.703, 5.599, 16.807], [3.529, 7.558, 18.456], [1.119, 9.071, 11.907], [7.823, 8.745, 20.903], [5.263, 8.297, 16.301], [7.668, 2.635, 16.871], [7.167, 0.934, 18.011], [8.804, 0.465, 13.963], [8.942, 6.918, 19.039], [0.114, 2.11, 20.618], [1.848, 6.695, 17.479], [10.396, 8.687, 16.811], [3.448, 0.227, 18.341], [0.121, 9.31, 14.249], [6.79, 1.336, 15.151], [0.228, 0.094, 20.589], [9.287, 6.471, 14.672], [8.482, 9.698, 12.116]]}, "structure_after_r2SCAN": {"cell_angstrom": [10.5, 10.5, 30.0], "elements": "Si O Si O O O O O O Si O O Si O O O Si O O O Si O O O Si O O O O O Si O Si Si Si Si Si Si O O O O O Si Si O O O Si O O Si O Si Si O O Si O Si O O O O Si O O O O O Si O O Hf O O O O O O O O Hf Hf O Hf O O Hf O O O O O O O O O Hf Hf Hf Hf Hf Hf Hf O Hf O O O O O Hf Hf Hf Hf O O O Hf O O O Hf O O O Hf O O O O O Hf Hf O O O O Hf O Hf O O Ba O O O O O Ba O Ba Pa O Pa O O Pa O O O O Pa Ba O", "tags": "0010100110000100011111110000010100001110001101101101011001100100011011102112212211121121212121122212121112211112112122112222112222121221121212211111111111111111111111", "positions_angstrom": [[4.132, 8.754, 6.142], [2.688, 8.373, 5.44], [5.573, 1.636, 14.258], [7.721, 10.191, 6.503], [5.557, 0.411, 13.184], [3.812, 10.216, 6.75], [1.936, 1.716, 6.26], [3.929, 3.111, 10.342], [3.602, 9.223, 12.58], [5.612, 3.394, 6.854], [0.353, 2.418, 8.35], [10.269, 0.332, 6.856], [8.254, 7.881, 8.677], [9.627, 2.741, 10.513], [8.756, 3.938, 8.112], [3.432, 5.638, 8.56], [9.342, 2.672, 8.943], [1.719, 1.734, 10.76], [2.97, 5.547, 11.838], [4.311, 1.704, 15.232], [4.259, 6.332, 11.22], [5.085, 6.711, 12.531], [6.05, 9.254, 11.283], [1.295, 6.285, 10.058], [0.407, 1.832, 6.812], [3.043, 1.366, 8.53], [9.001, 9.326, 8.66], [4.945, 4.82, 6.43], [0.233, 7.231, 5.761], [0.598, 6.634, 12.586], [9.237, 6.753, 6.2], [3.598, 7.519, 10.253], [8.638, 3.799, 6.485], [2.546, 6.866, 9.185], [3.883, 5.871, 7.005], [1.753, 7.31, 6.287], [1.32, 5.643, 11.601], [6.934, 3.416, 12.473], [4.143, 0.557, 10.814], [9.83, 2.774, 5.984], [2.514, 5.866, 6.11], [5.71, 3.415, 8.458], [10.604, 1.566, 12.709], [1.182, 9.374, 15.495], [7.04, 8.724, 6.284], [7.164, 4.995, 12.785], [8.099, 2.424, 12.892], [8.46, 1.379, 8.466], [5.358, 3.786, 9.99], [5.575, 3.015, 13.337], [4.424, 7.41, 7.03], [7.547, 8.663, 11.536], [5.634, 8.903, 5.48], [6.514, 6.428, 13.262], [0.452, 2.536, 11.477], [9.16, 6.843, 7.823], [8.917, 5.226, 5.772], [3.215, 1.678, 10.116], [7.962, 7.698, 10.242], [3.354, 1.25, 6.961], [6.888, 8.104, 7.805], [0.91, 4.07, 11.778], [7.098, 3.296, 6.188], [4.581, 2.198, 6.45], [8.854, 0.055, 7.616], [0.922, 5.768, 15.861], [6.564, 3.212, 10.896], [1.863, 7.658, 7.907], [7.564, 7.548, 12.717], [5.234, 5.363, 10.358], [4.786, 10.063, 11.987], [8.114, 7.74, 5.537], [9.675, 2.05, 24.233], [9.234, 3.801, 20.072], [0.49, 5.006, 20.244], [6.866, 2.048, 24.283], [9.676, 5.553, 24.231], [7.658, 9.106, 18.084], [1.936, 3.799, 22.472], [4.431, 9.049, 24.234], [3.022, 1.951, 20.63], [1.891, 7.309, 19.285], [4.332, 10.822, 20.0], [0.47, 10.797, 23.86], [8.206, 9.541, 15.19], [5.676, 3.673, 20.297], [4.426, 2.055, 24.229], [1.803, 4.969, 18.06], [8.303, 2.05, 22.76], [8.429, 1.955, 20.671], [4.467, 7.298, 22.274], [5.812, 9.524, 19.788], [9.682, 9.051, 24.234], [5.858, 1.686, 20.199], [7.211, 3.88, 19.08], [4.423, 5.553, 24.235], [6.865, 5.548, 24.284], [4.461, 3.806, 22.274], [0.605, 3.922, 16.721], [5.72, 7.299, 23.86], [10.62, 7.012, 20.304], [3.055, 5.55, 22.758], [2.131, 3.783, 19.744], [3.886, 7.271, 20.115], [7.542, 7.366, 19.353], [7.186, 3.8, 22.47], [0.473, 7.299, 23.856], [3.247, 9.179, 20.658], [2.432, 8.335, 15.507], [5.715, 6.147, 19.872], [9.221, 4.102, 15.745], [9.712, 3.798, 22.276], [5.35, 5.448, 17.709], [2.887, 1.596, 16.712], [8.303, 5.55, 22.76], [7.494, 10.709, 19.711], [9.715, 10.798, 22.276], [1.616, 5.55, 24.281], [3.126, 5.478, 20.694], [9.051, 10.046, 17.042], [1.616, 2.048, 24.287], [6.872, 9.051, 24.286], [7.189, 10.798, 22.468], [5.716, 3.8, 23.858], [9.7, 10.713, 18.872], [1.767, 2.5, 18.122], [7.191, 7.301, 22.473], [5.723, 10.798, 23.858], [1.939, 10.8, 22.472], [4.466, 10.796, 22.277], [0.552, 9.071, 20.652], [9.716, 7.301, 22.274], [4.327, 3.931, 18.923], [3.058, 9.051, 22.76], [3.052, 2.05, 22.761], [1.917, 3.064, 15.565], [8.452, 5.683, 20.655], [1.942, 7.301, 22.466], [9.651, 3.418, 18.156], [0.466, 3.798, 23.86], [6.888, 6.674, 17.582], [8.308, 9.05, 22.761], [1.623, 9.048, 24.283], [9.451, 1.259, 15.857], [3.531, 4.461, 14.278], [1.687, 0.278, 16.058], [6.414, 6.599, 14.815], [6.093, 4.0, 16.513], [3.864, 5.746, 16.354], [4.183, 7.367, 18.139], [1.264, 9.201, 11.843], [8.213, 8.991, 20.654], [5.697, 8.731, 16.172], [7.85, 2.939, 16.812], [7.514, 1.114, 17.836], [8.922, 0.611, 13.868], [9.471, 7.155, 18.79], [0.498, 2.496, 20.404], [2.19, 6.869, 17.15], [10.632, 8.767, 16.626], [3.814, 0.473, 18.104], [0.312, 9.57, 14.14], [6.953, 1.521, 15.078], [0.644, 0.476, 20.343], [9.335, 6.773, 14.747], [8.596, 9.794, 12.032]]}, "run_times": ["melt and quench of 2 cells with the learned potential PET-MAD, 64 runs (166 atoms): 2,533 to 7,048 s each on 4 vCPUs (AMD EPYC, Intel Xeon).", "r²SCAN relaxation, 128 runs (166 atoms): 292 to 1,799 s each on 16 vCPUs (AMD EPYC, Intel Xeon).", "HSE06 single point, 4 runs (166 atoms): 450 to 884 s each on 16 vCPUs (AMD EPYC, Intel Xeon)."]}